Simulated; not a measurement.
{"material": "amorphous Si₈₀B₂₀ oxynitride with 29% N", "nominal_atomic_percent": {"B": 7.52, "N": 18.1, "O": 44.3, "Si": 30.08}, "how_its_cells_were_made": "The learned potential PET-MAD-S 1.6 cooled 6 melts of about 102 atoms (starting temperature 4300 to 4500 K) at 120 K/ps, with its pressure corrected to DFT's, to 45% of their starting temperature, and then to 300 K in a few ps. VASP, in r²SCAN+rVV10 without spin, then relaxed each glass's atoms and volume at 0 K. Springs kept the hot anions from pairing. So fast a quench leaves more disorder than a real glass has, and the composition may really crystallise or unmix.", "caution": "Some of these results are doubtful; see the notes after them.", "cell": "Number 6 of 6. One cell's values scatter about the glass's.", "atoms_in_the_cell": {"B": 8, "N": 18, "O": 45, "Si": 30}, "structure": {"method": "A learned potential's quench, last relaxed in r²SCAN+rVV10 by our DFT code.", "cubic_cell_side_angstrom": 11.135, "positions_angstrom": {"B": [[5.58, 6.44, 8.91], [4.81, 10.03, 5.08], [6.44, 0.47, 8.81], [6.31, 0.34, 6.52], [0.6, 10.39, 10.15], [6.44, 5.79, 4.22], [1.97, 0.25, 8.29], [0.78, 9.99, 2.97]], "N": [[8.55, 9.22, 4.2], [7.44, 0.62, 9.89], [5.0, 11.09, 6.0], [3.28, 2.34, 6.42], [1.81, 3.82, 2.11], [6.0, 9.41, 0.02], [3.21, 0.96, 8.44], [10.62, 2.32, 2.59], [10.08, 10.31, 6.32], [4.93, 6.8, 0.75], [6.9, 6.89, 4.67], [2.21, 6.89, 10.86], [1.31, 2.61, 0.03], [3.77, 4.64, 0.41], [0.96, 0.35, 9.32], [6.0, 5.25, 9.66], [6.28, 7.69, 8.99], [6.03, 1.28, 7.65]], "O": [[8.33, 4.86, 8.0], [1.65, 10.86, 7.02], [8.35, 10.51, 1.01], [5.9, 9.37, 4.63], [1.24, 9.23, 10.17], [7.5, 11.03, 6.11], [4.46, 6.37, 8.13], [9.93, 8.61, 1.8], [0.52, 5.16, 3.97], [10.23, 4.05, 0.96], [9.94, 6.94, 3.8], [10.82, 10.86, 2.44], [7.86, 3.41, 10.01], [4.15, 8.89, 2.0], [8.35, 6.3, 10.11], [8.8, 7.41, 7.82], [10.69, 10.58, 11.04], [0.62, 0.7, 4.69], [1.13, 2.77, 8.43], [2.0, 10.29, 2.54], [4.65, 4.51, 6.24], [6.48, 4.53, 1.07], [2.9, 4.57, 4.49], [8.38, 9.08, 9.93], [6.72, 8.3, 2.36], [0.3, 9.07, 3.82], [3.59, 3.82, 8.62], [1.76, 7.7, 8.22], [6.13, 2.29, 2.42], [2.26, 5.38, 7.12], [10.93, 5.86, 8.08], [4.5, 0.19, 2.79], [3.56, 9.71, 4.55], [9.13, 0.73, 4.25], [8.51, 2.0, 0.86], [5.83, 10.35, 8.77], [9.64, 5.5, 5.88], [6.0, 4.67, 3.7], [3.75, 2.1, 1.34], [2.65, 6.27, 2.44], [4.28, 2.5, 4.06], [8.25, 3.77, 2.83], [10.03, 1.99, 9.85], [0.62, 6.99, 5.88], [3.76, 8.82, 9.51]], "Si": [[5.35, 5.24, 0.13], [1.98, 5.03, 3.26], [6.68, 3.8, 2.47], [3.2, 6.3, 0.85], [3.79, 5.04, 7.54], [4.33, 1.08, 7.09], [8.48, 1.97, 10.36], [0.44, 3.21, 1.4], [3.56, 10.02, 2.95], [7.49, 10.2, 10.79], [2.28, 8.06, 9.75], [5.51, 8.32, 1.28], [9.42, 5.92, 7.44], [4.62, 1.78, 2.66], [0.53, 1.97, 9.75], [7.0, 8.41, 3.97], [9.26, 3.05, 1.82], [5.34, 9.03, 9.58], [9.9, 8.47, 3.44], [1.12, 6.51, 7.38], [2.7, 2.61, 8.04], [10.55, 1.02, 3.59], [9.88, 10.08, 1.17], [10.78, 6.12, 4.91], [2.81, 3.31, 0.8], [3.79, 3.49, 5.25], [7.67, 4.91, 9.49], [8.0, 7.66, 9.23], [8.8, 10.57, 5.28], [0.37, 10.94, 6.07]]}}, "density": {"method": "The volume that VASP's r²SCAN+rVV10 gave after the learned potential's quench.", "known_error": "It was 4% from the measured density (root mean square) in 45 oxide glasses and dense films.", "g_per_cm3": 2.29}, "thermal_conductivity": {"method": "Calculated by the harmonic theory of Allen and Feldman, in r²SCAN+rVV10 without spin, by our plane-wave PAW DFT code. That relaxed the cell's atoms again at its volume, to 0.003 eV/Å, and found its force constants by perturbation theory, at 500 eV and Γ. They were interpolated to 4×4×4 wavevectors, with the long-ranged forces of the Born charges. A mode's diffusivity sums its couplings to the others by the heat flux, and we gave that sum's delta function a Gaussian's standard deviation of 1.7 meV, which is four spacings of the lower half of the modes. The modes have Bose–Einstein statistics, and the structure is frozen at every temperature. Anharmonicity, the long free paths of sound waves, any electrons' heat and a film's interfaces are left out.", "known_error": "It usually reads low, and it failed its check on films. For about 55 bulk oxide glasses at room temperature, it gave a median 0.8 of the measured value, and 0.65 to 1.1 for eight in ten. About a quarter of those were measured as diffusivities, which we multiplied by our own heat capacities. For 19 oxide and nitride films the median was 0.8 too, but that range was 0.5 to 1.6, and it predicted the changes between one laboratory's films no better than assuming none. In–Zn and In–Ga–Zn oxides read 0.45 to 0.75, and no oxide of Hf or Zr could be checked. Other temperatures are nearly unchecked, and the cold values can be much lower still, as Si₃N₄'s was at 100 K.", "at_300_k_w_per_m_k": 0.856, "along_x_y_and_z_at_300_k_w_per_m_k": [0.987, 0.797, 0.786], "by_temperature_w_per_m_k": {"100 K": 0.389, "150 K": 0.561, "200 K": 0.687, "250 K": 0.783, "300 K": 0.856, "400 K": 0.96, "500 K": 1.03, "600 K": 1.07}}, "dielectric_response": {"method": "Perturbation theory in r²SCAN+rVV10 by our DFT code, on a shifted 2×2×2 mesh, with the ions' part from the harmonic modes at Γ. One soft mode can dominate that part in a cell.", "known_error": "These weren't themselves checked against measurements. In 356 oxide cells both constants were a median 2% above those of a method in VASP, whose static constant erred by about 25% against measured oxides. That one was 1.6 to 1.8 times too high for five of nine films with much La or Zr, and only 0.4 to 0.6 of the four highest measured constants, those of Nb₂O₅, SrTa₂O₆, LaLuO₃ and a bismuth borate.", "electronic_dielectric_constant": 2.53, "static_dielectric_constant": 4.44, "mean_born_charges_e": {"B": 2.09, "N": -1.97, "O": -1.69, "Si": 3.16}}, "notes_on_the_results": {"caution": ["In this cell, as last relaxed in r²SCAN+rVV10 by our DFT code, boron has only two neighbours within 2 Å at 1 of 8 sites. The learned potential's fast quench often leaves such atoms, which a real glass needn't have. In r²SCAN+rVV10, cells with them typically have a harmonic mode at 1,800 to 2,100 cm⁻¹, which cells without them lack."]}, "run_times": ["r²SCAN+rVV10 relaxation, perturbation theory with a field and Allen–Feldman sums in our DFT code (101 atoms): 423 s on 16 vCPUs (AMD EPYC)."]}